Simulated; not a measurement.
{"formula": "Mg3CdTe4", "space_group": "P-43m", "property": "a dopant's or impurity's charge states, levels and formation energy", "of": {"defect": "W on Cd's site"}, "series": ["Guests on Cd's site in Mg3CdTe4 (P-43m)", "W on Cd's site in different crystals"], "results": {"r²SCAN+rVV10": {"method": {"name": "r²SCAN+rVV10 supercell at one k-point, searched from several starting structures in PBEsol, corrected for its size, and set against HSE06's band edges, with the energies of the states that are stable or nearly so from a larger supercell of 96 atoms", "program": "VASP 6.6.1 for the supercells and the alignment of the band edges, and our DFT code for the host's permittivities, gap in HSE06 and competing phases, with our own scripts for the search, the relaxations and the size correction", "known_error": "As it's run here, against 33 measured levels of 4d and 5d metals on a site (21 in Si or Ge), this method was 0.18 eV off on average, or 14% of the gap (35% at worst), and mostly too high, where guessing mid-gap is 26% off. Any that it didn't find in the gap (5) count as at its edge. That passed our mark. The tests of the method as it's run here weren't blind: the calculation, and our rules for which values count, were refined after results on those cases had been seen, though nothing was fitted to them. Formation energies were checked only for 8 interstitial 3d metals in Si, and were 0.43 eV (16%) from measured ones on average, and mostly too low.", "formation_energies": "They are VASP's, all lowered by 0.05 eV, which is our DFT code's difference from it on single points at a charge of +1, each with its own elements. That is because VASP's PAW files here are lighter."}, "values": {"host_band_gap_in_HSE06_eV": 2.75, "stable_charges": [2, 1, 0, -1], "transition_levels": [{"charges": "+2/+1", "above_valence_band_eV": 0.99, "below_conduction_band_eV": 1.76}, {"charges": "+1/0", "above_valence_band_eV": 1.66, "below_conduction_band_eV": 1.09}, {"charges": "0/-1", "above_valence_band_eV": 2.43, "below_conduction_band_eV": 0.32}], "formation_energy_with_fermi_level_at_valence_band_top_eV": {"+3": 1.77, "+2": 1.38, "+1": 2.37, "0": 4.04, "-1": 6.47, "-2": 9.7}, "formation_energy_with_fermi_level_in_mid_gap_eV": 3.75, "growth_for_these_energies": {"favours_the_defect": "most", "chemical_potentials_from_elements_at_0_K_eV": {"W": 0.0, "Cd": -0.86}, "in_equilibrium_with": ["elemental W", "solid WTe₂ from the Materials Project", "solid CdTe from the Materials Project"]}, "unpaired_electrons": {"+2": 2, "+1": 3, "0": 4, "-1": 5}, "capture_of_a_carrier": {"charge_before": 0, "captures": "hole", "zero_phonon_line_eV": 1.66, "relaxation_energy_eV": 0.29, "mean_phonon_energy_meV": 24, "huang_rhys_factor": 12.2, "classical_barrier_to_nonradiative_capture_eV": 1.59, "emission_peak_if_radiative_eV": 1.37, "emission_width_at_300_K_eV": 0.3}}, "bader_charges": {"method": "Bader's partition of r²SCAN+rVV10's density in our DFT code, on VASP's structures and spins, in units of e. They are usually much smaller than formal charges.", "by_the_cell's_charge": {"+2": {"guest": 0.99, "atom_that_it_replaces": 0.62, "nearest_neighbours": [{"element": "Te", "count": 4, "mean_charge": -1.09, "in_the_perfect_crystal": -1.36}]}, "+1": {"guest": 0.88, "atom_that_it_replaces": 0.62, "nearest_neighbours": [{"element": "Te", "count": 4, "mean_charge": -1.24, "in_the_perfect_crystal": -1.36}]}, "0": {"guest": 0.69, "atom_that_it_replaces": 0.62, "nearest_neighbours": [{"element": "Te", "count": 4, "mean_charge": -1.36, "in_the_perfect_crystal": -1.36}]}, "−1": {"guest": 0.42, "atom_that_it_replaces": 0.62, "nearest_neighbours": [{"element": "Te", "count": 4, "mean_charge": -1.46, "in_the_perfect_crystal": -1.36}]}}}, "second_code": {"method": "Our DFT code repeated the stable states in r²SCAN+rVV10 as single points on VASP's structures and spins, with its own PAW files and its own energies of the elements. It then searched each for a lower electronic state, with the spin free and the atoms held. The structures, the band edges, any change in a larger supercell and any hydrogen-like estimate are taken from the first calculation, so those aren't checked.", "levels_above_valence_band": {"(+2/+1)": {"VASP_eV": 0.99, "dft_eV": 0.99, "difference_as_percent_of_the_gap": 0.0}, "(+1/0)": {"VASP_eV": 1.66, "dft_eV": 1.67, "difference_as_percent_of_the_gap": 0.2}, "(0/−1)": {"VASP_eV": 2.43, "dft_eV": 2.45, "difference_as_percent_of_the_gap": 0.6}}, "formation_energy_from_the_elements_in_mid_gap": {"VASP_eV": 4.66, "dft_eV": 4.61, "difference_as_percent": -1.0}, "search_by_charge": {"+2": "It found no state more than 0.05 eV lower.", "+1": "It found no state more than 0.05 eV lower.", "0": "It found no state more than 0.05 eV lower.", "−1": "It found no state more than 0.05 eV lower."}}}, "HSE06": {"method": {"name": "HSE06 supercell at one k-point, with the atoms relaxed from where r²SCAN+rVV10 left them after a search in PBEsol, and corrected for its size, with r²SCAN+rVV10's changes of energy in a larger supercell of 96 atoms", "program": "Our DFT code, after the semilocal runs in VASP 6.6.1, with our own scripts for the search, the relaxations and the size correction", "known_error": "As it's run here, against 33 measured levels of 4d and 5d metals on a site (21 in Si or Ge), this method was 0.12 eV off on average, or 10% of the gap (32% at worst), and mostly too high, where guessing mid-gap is 26% off. Any that it didn't find in the gap (6) count as at its edge. That passed our mark. The tests of the method as it's run here weren't blind: the calculation, and our rules for which values count, were refined after results on those cases had been seen, though nothing was fitted to them."}, "values": {"host_band_gap_eV": 2.75, "stable_charges": [2, 1, 0, -1], "transition_levels": [{"charges": "+2/+1", "above_valence_band_eV": 0.83, "below_conduction_band_eV": 1.92}, {"charges": "+1/0", "above_valence_band_eV": 1.51, "below_conduction_band_eV": 1.24}, {"charges": "0/-1", "above_valence_band_eV": 2.44, "below_conduction_band_eV": 0.32}]}}, "DD-RSH-CAM": {"method": {"name": "DD-RSH-CAM supercell at one k-point, with the atoms relaxed from where r²SCAN+rVV10 left them after a search in PBEsol, and corrected for its size, with r²SCAN+rVV10's changes of energy in a larger supercell of 96 atoms", "program": "Our DFT code, after the semilocal runs in VASP 6.6.1, with our own scripts for the search, the relaxations and the size correction", "known_error": "As it's run here, against 31 measured levels of 4d and 5d metals on a site (21 in Si or Ge), this method was 0.17 eV off on average, or 13% of the gap (32% at worst), and mostly too high, where guessing mid-gap is 25% off. Any that it didn't find in the gap (6) count as at its edge. That passed our mark. It gave no value for 2 more. The tests of the method as it's run here weren't blind: the calculation, and our rules for which values count, were refined after results on those cases had been seen, though nothing was fitted to them."}, "values": {"host_band_gap_eV": 3.35, "stable_charges": [2, 1, 0, -1], "transition_levels": [{"charges": "+2/+1", "above_valence_band_eV": 0.96, "below_conduction_band_eV": 2.39}, {"charges": "+1/0", "above_valence_band_eV": 1.71, "below_conduction_band_eV": 1.64}, {"charges": "0/-1", "above_valence_band_eV": 2.72, "below_conduction_band_eV": 0.63}], "capture_of_a_carrier": {"charge_before": 0, "captures": "hole", "zero_phonon_line_eV": 1.71, "relaxation_energy_eV": 0.35, "mean_phonon_energy_meV": 24, "huang_rhys_factor": 14.8, "classical_barrier_to_nonradiative_capture_eV": 1.32, "emission_peak_if_radiative_eV": 1.36, "emission_width_at_300_K_eV": 0.33}}}}, "formation_energy_from_the_elements_in_mid_gap": {"about": "The guest comes from its element at 0 K, and any atom that it replaces returns to its own, so no compound limits their chemical potentials. The Fermi level is in the middle of HSE06's gap, and each method has its own lowest charge there. The elements have r²SCAN's structures and magnetic orders in each method, but for weak moments and moves worth under 0.05 eV, and any change that r²SCAN found in a larger supercell is added in each. Unless it's noted otherwise, the r²SCAN and rev-vdW-DF2 values are VASP's, shifted by our DFT code's difference from it on single points in r²SCAN. The HSE06 value comes from the same code and supercells as its levels, with no dispersion forces. The rev-vdW-DF2 value comes from single points in VASP on r²SCAN's structures and spins, at each charge within 0.5 eV of the lowest in r²SCAN. HSE06's and rev-vdW-DF2's formation energies haven't been checked against measurements. HSE06's value rests on elemental W, and a hybrid is poorly suited to a metal with partly filled d bands.", "r²SCAN+rVV10": {"program": "VASP, shifted towards our DFT code", "charge": 1, "energy_eV": 4.61}, "HSE06": {"program": "our DFT code", "charge": 1, "energy_eV": 4.52, "by_charge_with_fermi_level_at_valence_band_top_eV": {"+2": 2.31, "+1": 3.14, "0": 4.66, "−1": 7.09}}, "rev-vdW-DF2": {"program": "VASP, shifted towards our DFT code", "charge": 1, "energy_eV": 4.76}, "agreement": {"on_the_sign": "they agree", "spread_eV": 0.24, "spread_as_percent_of_the_mean_size": 5}}, "explaining_quantities": {"about": "These are for the first supercell, and the charges that came out stable, except those whose energy is only an estimate. Each functional relaxes from the last one's structure, and stops once it's predicted to gain under 8 meV more (16 in r²SCAN, after its first step), so distances may be a few hundredths of an Å off its own minimum, or still the last one's. One k-point can split bonds that should be equal, by as much as 6% for a soft centre in a narrow gap, and so a splitting of that size doesn't show a real distortion. A guest's move off its site may be false too. Orbitals are Kohn–Sham ones at the supercell's one k-point, which misses the band edges, and count from that functional's own valence-band top with no correction for the cell's charge, so they aren't transition levels. The nearest atoms needn't all be bonded.", "host_band_edges_on_r²SCAN+rVV10's_structure_with_the_mean_potentials_aligned": {"r²SCAN+rVV10": {"valence_band_top_eV": 0.0, "conduction_band_bottom_eV": 2.4}, "HSE06": {"valence_band_top_eV": -0.29, "conduction_band_bottom_eV": 2.46}}, "host_static_permittivity_in_r²SCAN_principal_values": [7.9, 7.9, 7.9], "r²SCAN+rVV10": {"moments_and_shares": "within VASP's atomic spheres", "nearest_atoms_of_the_replaced_atom_Å": {"Te": [2.83, 2.83, 2.83, 2.83]}, "by_charge": {"+2": {"no_atom_moved_in_this_functional": true, "nearest_atoms_Å": {"Te": [2.63, 2.63, 2.63, 2.63]}, "guest_off_its_site_Å": 0.01, "largest_move_of_a_host_atom_Å": 0.21, "the_cell's_moment_μB": 2, "moment_on_the_guest_μB": 1.65, "highest_filled_orbital": {"eV": -0.02, "percent_on_the_guest": 58}, "lowest_empty_orbital": {"eV": 1.3, "percent_on_the_guest": 71}}, "+1": {"nearest_atoms_Å": {"Te": [2.71, 2.71, 2.71, 2.71]}, "guest_off_its_site_Å": 0.1, "largest_move_of_a_host_atom_Å": 0.2, "the_cell's_moment_μB": 3, "moment_on_the_guest_μB": 2.41, "highest_filled_orbital": {"eV": 1.0, "percent_on_the_guest": 71}, "lowest_empty_orbital": {"eV": 1.58, "percent_on_the_guest": 74}}, "0": {"nearest_atoms_Å": {"Te": [2.76, 2.76, 2.77, 2.79]}, "guest_off_its_site_Å": 0.05, "largest_move_of_a_host_atom_Å": 0.16, "the_cell's_moment_μB": 4, "moment_on_the_guest_μB": 3.05, "highest_filled_orbital": {"eV": 1.51, "percent_on_the_guest": 75}, "lowest_empty_orbital": {"eV": 1.96, "percent_on_the_guest": 76}}, "-1": {"nearest_atoms_Å": {"Te": [2.79, 2.8, 2.8, 2.8]}, "guest_off_its_site_Å": 0.03, "largest_move_of_a_host_atom_Å": 0.06, "the_cell's_moment_μB": 5, "moment_on_the_guest_μB": 3.51, "highest_filled_orbital": {"eV": 2.01, "percent_on_the_guest": 78}, "lowest_empty_orbital": {"eV": 3.19, "percent_on_the_guest": 8}}}}, "HSE06": {"moments_and_shares": "Hirshfeld's and Voronoi's, in our DFT code", "nearest_atoms_of_the_replaced_atom_Å": {"Te": [2.83, 2.83, 2.83, 2.83]}, "by_charge": {"+2": {"nearest_atoms_Å": {"Te": [2.65, 2.65, 2.65, 2.65]}, "guest_off_its_site_Å": 0.01, "largest_move_of_a_host_atom_Å": 0.19, "the_cell's_moment_μB": 2, "moment_on_the_guest_μB": 1.65, "highest_filled_orbital": {"eV": -0.15, "percent_on_the_guest": 30}, "lowest_empty_orbital": {"eV": 1.71, "percent_on_the_guest": 49}}, "+1": {"no_atom_moved_in_this_functional": true, "nearest_atoms_Å": {"Te": [2.71, 2.71, 2.71, 2.71]}, "guest_off_its_site_Å": 0.1, "largest_move_of_a_host_atom_Å": 0.2, "the_cell's_moment_μB": 3, "moment_on_the_guest_μB": 2.44, "highest_filled_orbital": {"eV": 0.84, "percent_on_the_guest": 47}, "lowest_empty_orbital": {"eV": 2.05, "percent_on_the_guest": 52}}, "0": {"nearest_atoms_Å": {"Te": [2.76, 2.76, 2.76, 2.76]}, "guest_off_its_site_Å": 0.03, "largest_move_of_a_host_atom_Å": 0.16, "the_cell's_moment_μB": 4, "moment_on_the_guest_μB": 3.15, "highest_filled_orbital": {"eV": 1.39, "percent_on_the_guest": 52}, "lowest_empty_orbital": {"eV": 2.54, "percent_on_the_guest": 53}}, "-1": {"no_atom_moved_in_this_functional": true, "nearest_atoms_Å": {"Te": [2.79, 2.8, 2.8, 2.8]}, "guest_off_its_site_Å": 0.03, "largest_move_of_a_host_atom_Å": 0.06, "the_cell's_moment_μB": 5, "moment_on_the_guest_μB": 3.75, "highest_filled_orbital": {"eV": 2.01, "percent_on_the_guest": 56}, "lowest_empty_orbital": {"eV": 3.65, "percent_on_the_guest": 3}}}}, "DD-RSH-CAM": {"moments_and_shares": "Hirshfeld's and Voronoi's, in our DFT code", "nearest_atoms_of_the_replaced_atom_Å": {"Te": [2.84, 2.84, 2.84, 2.84]}, "by_charge": {"+2": {"no_atom_moved_in_this_functional": true, "nearest_atoms_Å": {"Te": [2.64, 2.64, 2.64, 2.64]}, "guest_off_its_site_Å": 0.01, "largest_move_of_a_host_atom_Å": 0.21, "the_cell's_moment_μB": 2, "moment_on_the_guest_μB": 1.73, "highest_filled_orbital": {"eV": -0.32, "percent_on_the_guest": 14}, "lowest_empty_orbital": {"eV": 2.21, "percent_on_the_guest": 48}}, "+1": {"no_atom_moved_in_this_functional": true, "nearest_atoms_Å": {"Te": [2.71, 2.71, 2.72, 2.72]}, "guest_off_its_site_Å": 0.1, "largest_move_of_a_host_atom_Å": 0.2, "the_cell's_moment_μB": 3, "moment_on_the_guest_μB": 2.53, "highest_filled_orbital": {"eV": 0.65, "percent_on_the_guest": 42}, "lowest_empty_orbital": {"eV": 2.59, "percent_on_the_guest": 52}}, "0": {"nearest_atoms_Å": {"Te": [2.77, 2.77, 2.78, 2.78]}, "guest_off_its_site_Å": 0.01, "largest_move_of_a_host_atom_Å": 0.18, "the_cell's_moment_μB": 4, "moment_on_the_guest_μB": 3.27, "highest_filled_orbital": {"eV": 1.17, "percent_on_the_guest": 49}, "lowest_empty_orbital": {"eV": 3.16, "percent_on_the_guest": 53}}, "-1": {"no_atom_moved_in_this_functional": true, "nearest_atoms_Å": {"Te": [2.8, 2.8, 2.81, 2.81]}, "guest_off_its_site_Å": 0.03, "largest_move_of_a_host_atom_Å": 0.06, "the_cell's_moment_μB": 5, "moment_on_the_guest_μB": 3.85, "highest_filled_orbital": {"eV": 1.96, "percent_on_the_guest": 55}, "lowest_empty_orbital": {"eV": 4.3, "percent_on_the_guest": 2}}}}}, "structure": {"host": {"relaxed_in": "r²SCAN+rVV10", "relaxed_by": "our DFT code", "cell": {"a": 6.458}, "sites": [["Mg", "3c", 0, 0.5, 0.5], ["Cd", "1a", 0, 0, 0], ["Te", "4e", 0.2529, 0.2529, 0.2529]], "starting_structure": "an ordered model of a disordered alloy, made by putting other elements into a structure from the Materials Project or the Crystallography Open Database and relaxing it with the learned potential PET-OMat"}, "defect_in_r²SCAN+rVV10": {"supercell_vectors_Å": [[6.458, -6.458, 6.458], [6.458, -6.458, -6.458], [6.458, 12.917, 0.0]], "the_16_nearest_atoms_from_the_guest_by_charge_Å": {"+2": [["Te", 1.53, 1.52, 1.51], ["Te", -1.52, -1.52, 1.51], ["Te", 1.52, -1.53, -1.52], ["Te", -1.52, 1.52, -1.52], ["Mg", -3.25, -0.09, -3.25], ["Mg", 3.25, 0.07, -3.24], ["Mg", 0.09, 3.25, -3.25], ["Mg", -0.06, 3.27, 3.24], ["Mg", -0.09, -3.26, -3.25], ["Mg", -3.27, 0.06, 3.24], ["Mg", 0.06, -3.28, 3.24], ["Mg", -3.26, 3.26, 0.07], ["Mg", 3.28, -0.07, 3.25], ["Mg", 3.28, 3.25, -0.08], ["Mg", 3.27, -3.27, 0.06], ["Mg", -3.27, -3.27, -0.08]], "+1": [["Te", 1.58, 1.5, 1.61], ["Te", -1.61, -1.46, 1.61], ["Te", 1.69, -1.59, -1.4], ["Te", -1.69, 1.61, -1.38], ["Mg", -0.05, -3.17, -3.05], ["Mg", 0.04, 3.19, -3.05], ["Mg", -3.29, -0.01, -3.11], ["Mg", 3.29, 0.05, -3.12], ["Mg", 0.0, -3.17, 3.27], ["Mg", -0.02, 3.2, 3.27], ["Mg", -3.27, -3.2, 0.06], ["Mg", 3.27, 3.23, 0.06], ["Mg", 3.27, -0.05, 3.32], ["Mg", -3.29, 0.08, 3.33], ["Mg", 3.33, -3.28, 0.17], ["Mg", -3.34, 3.31, 0.17]], "0": [["Te", -1.68, -1.55, 1.54], ["Te", -1.69, 1.63, -1.45], ["Te", 1.67, -1.64, -1.49], ["Te", 1.64, 1.63, 1.57], ["Mg", -0.03, -3.16, -3.11], ["Mg", 0.0, 3.19, -3.09], ["Mg", -0.04, -3.15, 3.19], ["Mg", 3.26, 0.02, -3.14], ["Mg", -3.26, 0.02, -3.14], ["Mg", 0.01, 3.21, 3.21], ["Mg", 3.24, 0.0, 3.22], ["Mg", -3.25, 0.06, 3.23], ["Mg", -3.28, -3.22, 0.01], ["Mg", 3.28, 3.26, 0.02], ["Mg", 3.3, -3.25, 0.08], ["Mg", -3.31, 3.3, 0.08]], "-1": [["Te", -1.61, -1.61, 1.62], ["Te", 1.6, -1.6, -1.64], ["Te", 1.6, 1.64, 1.61], ["Te", -1.6, 1.62, -1.63], ["Mg", 3.19, -3.18, -0.03], ["Mg", 3.19, 0.02, 3.18], ["Mg", -3.2, 0.01, 3.19], ["Mg", -3.2, -3.19, 0.0], ["Mg", 0.0, -3.19, 3.2], ["Mg", -3.2, 3.21, -0.03], ["Mg", 3.19, 3.22, 0.0], ["Mg", -0.01, 3.22, 3.2], ["Mg", -3.2, 0.04, -3.22], ["Mg", 3.2, 0.0, -3.23], ["Mg", 0.01, -3.2, -3.24], ["Mg", -0.02, 3.22, -3.24]]}}}, "notes": {"on all the methods": ["Charges from +4 to −4 were calculated, in a supercell of 48 atoms whose images lie 11.2 Å apart. There, at one mean-value k-point, away from Γ, VASP relaxed 84 defect structures with PBEsol, and then, with r²SCAN+rVV10, the best at each charge that the defect held. A relaxation stops, often at its first step in the second functional, once it is predicted to gain under 4 meV more in the first or 8 meV in the second (16 after its first step), and that gain is counted. One that runs out of steps may have up to 50 meV left. The size correction (after Kumagai and Oba) uses a static permittivity of 7.9. Of the structures in PBEsol, 32 began from random distortions, at charges of +3, +2, +1, 0, −1 and −2, and twelve of these came to no usable end. Where PBEsol left other forms near the best there, the lowest few were relaxed in r²SCAN+rVV10 too. Last, seven in PBEsol began from the best structure of a nearby charge. That stage found no clearly lower state that is counted. Afterwards the best structure was relaxed again in r²SCAN+rVV10 with another net moment: 4 μB at 0. Such starting structures were picked by the spins that a hybrid or a second code had found in a first pass, by close d orbitals, or by the next charge's new spin. That gave a lower state, in the first supercell by 0.58 eV at 0 (from 2 to 4 μB).", "Only the nearest neighbours are listed, so longer bonds may be left out.", "Every value leaves out spin–orbit coupling, which in r²SCAN+rVV10 narrows the host's gap by 0.26 eV (11%). It is strong in the 5d shell of W, so any level or spin that involves that shell is less sure.", "The host was relaxed with its symmetry kept. On a coarser k-mesh that both codes took, VASP's gap with the supercell's PAW files differs from our DFT code's in HSE06 by −0.081 eV (−3.0%), and in DD-RSH-CAM by −0.085 eV (−2.5%). The conduction-band bottom is set by our DFT code's gap, so depths below it from VASP's cells would change by as much against VASP's own.", "DD-RSH-CAM's share of exact exchange comes from the electronic permittivity in r²SCAN, and wasn't made self-consistent. Fitted to the screening in the random-phase approximation on r²SCAN's bands, its inverse range is 1.11 Å⁻¹.", "The search can still miss a lower structure. In 91 settled defects of a random sample, twelve further random starting structures at each charge that they held lowered the least energy at some Fermi level by over 0.1 eV in 11, in r²SCAN's first supercell. The median of those falls was 0.4 eV (17% of the gap), and the largest 1.9 eV. Counting unstable charges too, 27 of 424 states fell by over 0.1 eV. This record's values include no such further random structures.", "To scale any error here, 0.1 eV is 3.6% of this crystal's gap in HSE06. The tests and other runs of ours that the methods' notes cite mostly used earlier builds of the programs."], "on r²SCAN+rVV10": ["Aligned by the mean electrostatic potential, HSE06's valence-band top lies 0.29 eV below r²SCAN+rVV10's, and its conduction-band bottom 0.06 eV above r²SCAN+rVV10's, whose gap is 2.40 eV with the supercell's settings. Unless it is said below, a deep level stays put while those edges move, so its depth changes by that edge's shift.", "With r²SCAN+rVV10, VASP also relaxed the states that are stable or nearly so in a larger supercell, of 96 atoms whose images lie 15.8 Å apart, and corrected them likewise. That changed their energies by −0.06 eV at +2, −0.01 eV at +1, −0.01 eV at 0 and −0.02 eV at −1. The results include those changes, while the structures and the relaxation that follows a capture are the first cell's. Any other charge takes the change of the nearest one that was repeated. Counting from the valence-band top, the first cell alone gave (+2/+1) at 0.94 eV; (+1/0) at 1.67 eV; (0/−1) at 2.44 eV.", "At a charge of +2, with two unpaired electrons and 95% of the atoms' spin on one W, it has 4 Te at 2.63 Å, where Cd had 4 Te at 2.83 Å. At a charge of +1, with three unpaired electrons and 95% of the atoms' spin on one W, it has 4 Te at 2.71 Å, where Cd had 4 Te at 2.83 Å. At a charge of 0, with four unpaired electrons and 95% of the atoms' spin on one W, it has 4 Te at 2.76 to 2.79 Å, where Cd had 4 Te at 2.83 Å. At a charge of −1, with five unpaired electrons and 94% of the atoms' spin on one W, it has 4 Te at 2.80 Å, where Cd had 4 Te at 2.83 Å.", "These energies put the crystal 1 meV per atom above its competing phases of other formulas, which is within the functional's error, so it is taken as level with them, which narrows the chemical potentials' range or fixes them.", "At a charge of 0 the defect can capture a hole from the valence-band top, which frees 1.66 eV. The atoms then move, by 2.8 amu^½ Å in mass-weighted distance, and give 0.29 eV to phonons, so the emission peaks at 1.37 eV. Of that relaxation, 0.09 eV is the correction for the cell's size, mostly for the ions' polarisation beyond it. The motion and its forces are only those within the cell. By the forces that set off that motion, the phonons' mean energy is 24 meV, and so the Huang–Rhys factor is 12. That makes the band 0.20 eV wide at half its height in the cold, and 0.30 eV at 300 K. The two states' parabolas cross 1.6 eV up, which is the classical barrier to capture without light. Any error in HSE06's gap passes into these energies. Stiff modes rule the phonons' mean energy, so the Huang–Rhys factor is a lower bound. This isn't the light of a transition within W's own d or f shells, which wasn't calculated. In our tests of an earlier version of this method in GaN, emission peaks were 0.15 to 0.9 eV too low, or 4 to 26% of its gap.", "Where W has a partly filled d or f shell, its levels are less sure, since r²SCAN misplaces such a shell.", "With the Fermi level at the valence-band top, the formation energy is 2.42 eV at a charge of +4, 13.32 eV at −3 and 17.36 eV at −4. By these runs those charges are never stable, and in a larger cell the defect may not keep them.", "The size correction reaches 1.8 eV in the first supercell, so the energy at a charge of +3 is less sure. HSE06 often makes so wide a gap too narrow, by a few tenths of an eV or, in the widest, by over 2 eV, so levels may lie further from one edge or both than is given, and one just inside the true gap may be missed. The edges' error also passes into the formation energies of charged states, and of those with a shallow or localised carrier.", "The chemical potentials rest on energies at 0 K in r²SCAN+rVV10, by our DFT code, of the elements, the host and any competing phases, each relaxed within its symmetry and searched for lower magnetic states in small cells. Those phases were picked from lists of known and predicted crystals by earlier calculations and learned potentials' estimates, so one may have been missed. Unmeasured cells that seem to be only the host with a little of the guest weren't counted."], "on HSE06": ["Our DFT code then relaxed the perfect cell and eleven of the defect's structures in HSE06, on the same lattice but without dispersion forces. The perfect cell's atoms hardly moved. The valence-band top and the gap of 2.75 eV are HSE06's by our DFT code for the crystal's own cell, whose atoms were relaxed likewise, but on a k-mesh and with its symmetry kept. That hardly changed the gap.", "At each structure's end our DFT code searched for a lower electronic state, with the net spin free. The atoms were held in that search, so it can miss a state that is lower only once they have moved. For the states that count it found none more than 0.03 eV lower.", "With r²SCAN+rVV10, VASP also relaxed the states that are stable or nearly so in a larger supercell, of 96 atoms whose images lie 15.8 Å apart, and corrected them likewise. That changed their energies by −0.06 eV at +2, −0.01 eV at +1, −0.01 eV at 0 and −0.02 eV at −1. HSE06 wasn't run in that cell, and its energies at those charges are given the same changes. Any other charge takes the change of the nearest one that was repeated.", "Counting from the valence-band top, the study from r²SCAN+rVV10's energies, in the same gap, has (+2/+1) at 0.99 eV; (+1/0) at 1.66 eV; (0/−1) at 2.43 eV.", "At a charge of +2, with two unpaired electrons and 83% of the atoms' spin on one W, it has 4 Te at 2.65 Å, where Cd had 4 Te at 2.83 Å. At a charge of +1, with three unpaired electrons and 81% of the atoms' spin on one W, it has 4 Te at 2.71 Å, where Cd had 4 Te at 2.83 Å. At a charge of 0, with four unpaired electrons and 79% of the atoms' spin on one W, it has 4 Te at 2.76 Å, where Cd had 4 Te at 2.83 Å. At a charge of −1, with five unpaired electrons and 75% of the atoms' spin on one W, it has 4 Te at 2.80 Å, where Cd had 4 Te at 2.83 Å.", "The defect's own relaxation in HSE06 gained 0.01 eV at +4, 0.01 eV at +3, 0.00 eV at +2, 0.00 eV at +1, 0.02 eV at 0, 0.00 eV at −1, 0.01 eV at −2, 0.01 eV at −3 and 0.03 eV at −4.", "Of that relaxation, 0.10 eV is the correction for the cell's size, mostly for the ions' polarisation beyond it. The motion and its forces are only those within the cell. By the forces that set off that motion, the phonons' mean energy is 26 meV, and so the Huang–Rhys factor is 11. That makes the band 0.20 eV wide at half its height in the cold, and 0.29 eV at 300 K. The two states' parabolas cross 1.4 eV up, which is the classical barrier to capture without light. Any error in HSE06's gap passes into these energies. Stiff modes rule the phonons' mean energy, so the Huang–Rhys factor is a lower bound. This isn't the light of a transition within W's own d or f shells, which wasn't calculated. This hybrid's light, as it's calculated here, wasn't checked against measurement.", "Where W has a partly filled d or f shell, its levels are less sure, since its starting structures and spins come from semilocal functionals, and a hybrid too can misplace such a shell.", "HSE06 often makes so wide a gap too narrow, by a few tenths of an eV or, in the widest, by over 2 eV, so levels may lie further from one edge or both than is given, and one just inside the true gap may be missed."], "on DD-RSH-CAM": ["Our DFT code then relaxed the perfect cell and eleven of the defect's structures in DD-RSH-CAM, on the same lattice but without dispersion forces. The perfect cell's atoms moved by up to 0.01 Å, which gained 0.00 eV, and the defect's structures were given the same moves beforehand. The valence-band top and the gap of 3.36 eV are DD-RSH-CAM's by our DFT code for the crystal's own cell, whose atoms were relaxed likewise, but on a k-mesh and with its symmetry kept. That narrowed the gap by 0.01 eV. DD-RSH-CAM's share of exact exchange falls from 100% at short range to 18% at long range, which is the inverse of the crystal's electronic permittivity, and is half way between at 0.4 Å.", "At each structure's end our DFT code searched for a lower electronic state, with the net spin free. The atoms were held in that search, so it can miss a state that is lower only once they have moved. For the states that count it found none more than 0.03 eV lower.", "With r²SCAN+rVV10, VASP also relaxed the states that are stable or nearly so in a larger supercell, of 96 atoms whose images lie 15.8 Å apart, and corrected them likewise. That changed their energies by −0.06 eV at +2, −0.01 eV at +1, −0.01 eV at 0 and −0.02 eV at −1. DD-RSH-CAM wasn't run in that cell, and its energies at those charges are given the same changes. Any other charge takes the change of the nearest one that was repeated.", "As the Fermi level rises through the gap, the defect's charge goes from +2 to +1, then 0, then −1. (+2/+1) lies 0.96 eV above the valence-band top and 2.39 eV below the conduction-band bottom. (+1/0) lies 1.71 eV above the valence-band top and 1.64 eV below the conduction-band bottom. (0/−1) lies 2.72 eV above the valence-band top and 0.63 eV below the conduction-band bottom.", "Counting from the valence-band top, the study from r²SCAN+rVV10's energies, in HSE06's gap of 2.8 eV, has (+2/+1) at 0.99 eV; (+1/0) at 1.66 eV; (0/−1) at 2.43 eV. That puts (+2/+1) 1.76 eV, (+1/0) 1.09 eV and (0/−1) 0.32 eV below HSE06's conduction-band bottom.", "At a charge of +2, with two unpaired electrons and 86% of the atoms' spin on one W, it has 4 Te at 2.64 Å, where Cd had 4 Te at 2.84 Å. At a charge of +1, with three unpaired electrons and 84% of the atoms' spin on one W, it has 4 Te at 2.72 Å, where Cd had 4 Te at 2.84 Å. At a charge of 0, with four unpaired electrons and 82% of the atoms' spin on one W, it has 4 Te at 2.78 Å, where Cd had 4 Te at 2.84 Å. At a charge of −1, with five unpaired electrons and 77% of the atoms' spin on one W, it has 4 Te at 2.80 Å, where Cd had 4 Te at 2.84 Å.", "The defect's own relaxation in DD-RSH-CAM gained 0.02 eV at +4, 0.02 eV at +3, 0.00 eV at +2, 0.00 eV at +1, 0.03 eV at 0, 0.00 eV at −1, 0.02 eV at −2, 0.01 eV at −3 and 0.05 eV at −4.", "At a charge of 0 the defect can capture a hole from the valence-band top, which frees 1.71 eV. Of that relaxation, 0.10 eV is the correction for the cell's size, mostly for the ions' polarisation beyond it. The motion and its forces are only those within the cell. By the forces that set off that motion, the phonons' mean energy is 24 meV, and so the Huang–Rhys factor is 15. That makes the band 0.21 eV wide at half its height in the cold, and 0.33 eV at 300 K. The two states' parabolas cross 1.3 eV up, which is the classical barrier to capture without light. Any error in DD-RSH-CAM's gap passes into these energies. Stiff modes rule the phonons' mean energy, so the Huang–Rhys factor is a lower bound. This isn't the light of a transition within W's own d or f shells, which wasn't calculated. This hybrid's light, as it's calculated here, wasn't checked against measurement.", "Where W has a partly filled d or f shell, its levels are less sure, since its starting structures and spins come from semilocal functionals, and a hybrid too can misplace such a shell."]}, "run_times": ["HSE06 single point, with a search for lower states, in our DFT code, 2 runs (48 atoms): 219 to 1,213 s each on 8 vCPUs (AMD EPYC, Intel Xeon).", "HSE06 relaxation, with a search for lower states, in our DFT code, 12 runs (48 atoms): 130 to 1,806 s each on 8 vCPUs (AMD EPYC, Intel Xeon).", "HSE06 band edges of the host in our DFT code, 2 runs (8 atoms): 9 to 11 s each on 16 vCPUs (AMD EPYC).", "HSE06 relaxation of the host's own cell in our DFT code (8 atoms): 12 s on 8 vCPUs (Intel Xeon).", "DD-RSH-CAM single point, with a search for lower states, in our DFT code, 2 runs (48 atoms): 329 to 2,366 s each on 8 vCPUs (AMD EPYC, Intel Xeon).", "DD-RSH-CAM relaxation, with a search for lower states, in our DFT code, 12 runs (48 atoms): 253 to 5,151 s each on 8 vCPUs (AMD EPYC, Intel Xeon).", "DD-RSH-CAM band edges of the host in our DFT code, 2 runs (8 atoms): 10 to 13 s each on 16 vCPUs (AMD EPYC).", "DD-RSH-CAM relaxation of the host's own cell in our DFT code (8 atoms): 51 s on 8 vCPUs (Intel Xeon).", "HSE06 single point of a reference in our DFT code, 2 runs (1 to 2 atoms): 14 to 24 s each on 8 vCPUs (AMD EPYC).", "r²SCAN+rVV10 single point, with a search for lower states, in our DFT code, 5 runs (48 atoms): 88 to 311 s each on 8 vCPUs (AMD EPYC, Intel Xeon).", "r²SCAN+rVV10 single point of a reference in our DFT code, 2 runs (1 to 2 atoms): 4 to 9 s each on 8 vCPUs (AMD EPYC, Intel Xeon)."]}